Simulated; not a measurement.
{"formula": "AgCO2", "space_group": "P2_1/c", "property": "relaxed structure and formation energy", "method": {"name": "r²SCAN", "program": "dft", "known_error": "On oxides and halides in our tests, it missed measured formation enthalpies by 0.07 eV per atom and volumes by 1% on average. Its competing phases and elements may have used one too. Put on one zero, their energies agreed within 0.13 meV per atom in nine of ten, but about one magnetic run in fifty ended in another state."}, "notes": ["A learned potential took the relaxation's first steps, and DFT finished it. No distortion of lower symmetry was looked for, except any that an order of spins or orbitals brings, so the crystal may be unstable against one.", "The hull is built from a list of measured and predicted phases of these elements, in the same method. Most of those were relaxed by a learned potential and then loosely by DFT, which in a few left the potential's cell as it was.", "In our tests the cohesive energies of 22 transition metals missed by 0.4 eV per atom on average, and a compound carries its elements' errors in proportion.", "A label such as O1 counts that element's sites, in the structure's order.", "The formation energy is relative to fcc Ag, graphite and O₂ molecules.", "r²SCAN puts Cu's and Ag's filled d levels too high, so such a compound's gap is typically 0.8 to 1.5 eV too narrow, and can close."], "structure": {"cell": {"a": 3.348, "b": 6.308, "c": 9.456, "beta": 103.18}, "sites": [["Ag", "4e", 0.1341, 0.0047, 0.1529], ["C", "4e", 0.4024, 0.6114, 0.0027], ["O", "4e", 0.1561, 0.6724, 0.8891], ["O", "4e", 0.497, 0.2119, 0.3801]], "relaxed_in": "r²SCAN", "before_relaxation": {"source": "a measured one from the Crystallography Open Database", "space_group": "P2_1/c", "cell": {"a": 3.46, "b": 6.197, "c": 9.548, "beta": 103.47}, "sites": [["Ag", "4e", 0.1416, 0.0056, 0.1578], ["C", "4e", 0.403, 0.616, 0.0037], ["O", "4e", 0.175, 0.6772, 0.8903], ["O", "4e", 0.493, 0.2141, 0.3817]]}}, "values": {"formation_energy_eV_per_atom": -0.838, "energy_above_hull_meV_per_atom": 186, "cohesive_energy_eV_per_atom": 4.88, "band_gap_eV": 2.75, "gap_is_direct": false, "least_direct_gap_eV": 2.78, "density_g_per_cm3": 5.19, "volume_Å3_per_atom": 12.15, "magnetic_order": "none", "dimensions_of_bonding": 3, "is_polar": false, "nearest_neighbours_Å": {"C–O": 1.25, "Ag–O": 2.25}, "neighbours": {"Ag": "5 O at 2.25 to 2.77 Å and 1 Ag at 2.83 Å [2 more O at 3.22 to 3.27 Å]", "C": "2 O at 1.25 and 1.26 Å (126° apart) and 1 C at 1.56 Å", "O1": "1 C at 1.26 Å and 2 Ag at 2.25 and 2.48 Å", "O2": "1 C at 1.25 Å and 3 Ag (1 at 2.28, 1 at 2.57 and 1 at 2.77 Å)"}, "shortest_distances_of_other_pairs_Å": {"Ag–C": 3.09}, "lowest_mixture_of_other_formulas": [{"formula": "CO2", "space_group": "Pa-3", "share_of_atoms": 0.75, "formation_energy_eV_per_atom": -1.365, "structure_is_from": "the Materials Project"}, {"formula": "Ag", "share_of_atoms": 0.25}], "energy_above_that_mixture_meV_per_atom": 186}, "measured": ["Measured at 300 K: a = 3.460 Å, b = 6.197 Å, c = 9.548 Å and β = 103.47° (Acta Crystallographica C, 1995; COD 2003182). The relaxed volume is 2.3% smaller. In the measured cell, the relaxed fractional coordinates put every atom within 0.07 Å of its measured place.", "The measured enthalpy of formation is −0.872 eV per atom, taken here to be of the form with space group P2_1/c (quoted from Dean, Lange's Handbook of Chemistry, 1979).", "A measured enthalpy of formation is usually for about 298 K, and from the elements in their standard states. It includes zero-point motion and the heat that the compound and its elements take up from 0 K, which a calculated formation energy leaves out.", "Measured: formation enthalpy -337 kJ/mol, or -0.872 eV per atom.", "Measured: formation enthalpy -337 kJ/mol.", "Measured: formation enthalpy -669 kJ/mol for Ag2C2O4.", "Measured: volume 12.44 Å³/atom (300 K, diffraction)."], "notes_on_the_results": {"notes": ["Through its 5 O, Ag shares edges with 2 Ag, and corners with 4 Ag (Ag–O–Ag 82 to 118°). That count leaves out C.", "Another structure of this formula, one from the Materials Project in space group C2/m, lies 3 meV per atom below the crystal, which counts as a tie, and has nearly the same volume.", "The relaxed crystal is itself among the listed phases, and the Materials Project or the COD lists a sample in its space group.", "No moments survive from a start with parallel spins.", "The band gap is indirect, from a point near k = (0.38, 0, −0.36) to a point near k = (0.11, 0.34, −0.28). The least direct gap lies at a point near k = (0.11, 0.37, −0.2). Here k is in the reciprocal axes of the conventional cell."]}, "run_times": {"relaxation_and_ground_state": ["r²SCAN single point (16 atoms, 48 k-points, spin-polarised): 15 s on 4 vCPUs (AMD EPYC).", "r²SCAN single point (16 atoms, 192 k-points): 7 s on 16 vCPUs (AMD EPYC).", "r²SCAN relaxation (16 atoms, 48 k-points, 8 steps): 8 s on 16 vCPUs (AMD EPYC).", "r²SCAN single point with band energies (16 atoms, 48 k-points, bands at 94 k-points): 9 s on 16 vCPUs (AMD EPYC).", "r²SCAN single point with band energies, 2 runs (16 atoms, 48 k-points): 10 s (bands at 27 k-points) and 11 s (bands at 46 k-points) on 4 vCPUs (AMD EPYC).", "Together these used 8.8 vCPU-minutes."]}}